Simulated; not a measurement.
{"formula": "Ge(TeO3)2", "space_group": "P2_1/c", "property": "orbital make-up of the electronic states", "method": {"name": "r²SCAN, with Löwdin's projections of the states", "program": "our DFT code", "known_error": "In our tests on 61 crystals, our DFT code and VASP agreed within 0.05 eV on a centre and 1 point on a share nine times in ten, but another choice of orbitals often changes a share by 10 to 60% of itself, and typically moves a centre by 0.1 eV, or by 0.3 for an early metal's d and 0.7 for a metal's p."}, "notes": ["Our DFT code projects the states on free atoms' orbitals, made orthogonal by Löwdin's method, and our own script averages over energy, so counts and shares are approximate.", "A shell's centre is the mean energy of the middle 80% of its filled states, over all its element's atoms, and its marks are the means around their 10% and 90% points. Its count includes its share of the bonds, so a formally empty shell has one too.", "What a shell has below the lowest energy that is counted, as in the 2s bands of N, O and F, is left out, so its count can be short.", "Energies are from the valence-band top, and states are counted down to −12 eV, or −17 for Ge 4s and Te 5s. A shell may have gaps between its marks, so its centre is a mean and needn't be a level. Weight in a distant band can pull a mark far out, and the centre too.", "The shares of the highest filled and the lowest empty state are means over any states that are degenerate with them. Those within 0.3 eV can differ, since a flatter band nearby can outweigh that state.", "The rest of the states lies in shells that aren't named, such as most elements' outer s, or in no orbital, as between the atoms.", "These states are calculated without spin–orbit coupling, which would split Te 5p.", "The remaining notes are on the crystal's structure and ground state.", "The gap in r²SCAN is typically 20 to 30% too narrow, by our tests."], "structure": {"cell": {"a": 5.248, "b": 7.131, "c": 8.951, "beta": 124.49}, "sites": [["Ge", "2a", 0, 0, 0], ["Te", "4e", 0.3001, 0.1566, 0.7804], ["O", "4e", 0.1867, 0.0877, 0.2384], ["O", "4e", 0.274, 0.7076, 0.588], ["O", "4e", 0.2884, 0.1475, 0.9888]], "relaxed_in": "r²SCAN", "starting_structure": "a measured one from the Crystallography Open Database"}, "values": {"filled_shells": {"Ge 4s": {"electrons_per_atom": 0.6, "centre_eV": -7.74, "lower_mark_eV": -10.0, "upper_mark_eV": -5.6}, "Ge 4p": {"electrons_per_atom": 0.9, "centre_eV": -4.72, "lower_mark_eV": -7.4, "upper_mark_eV": -2.5}, "Te 5s": {"electrons_per_atom": 1.4, "centre_eV": -7.7, "lower_mark_eV": -9.9, "upper_mark_eV": -0.7}, "Te 5p": {"electrons_per_atom": 1.9, "centre_eV": -3.7, "lower_mark_eV": -5.9, "upper_mark_eV": -0.8}, "O 2p": {"electrons_per_atom": 5.0, "centre_eV": -2.32, "lower_mark_eV": -6.2, "upper_mark_eV": -0.4}}, "shares_within_0.3_eV_of_the_valence_band_top_percent": {"O 2p": 83, "Te 5p": 7, "Te 5s": 7, "the rest": 2}, "shares_within_0.3_eV_of_the_conduction_band_bottom_percent": {"Te 5p": 63, "O 2p": 21, "Ge 4s": 1, "the rest": 14}, "shares_of_the_highest_filled_state_percent": {"O 2p": 80, "Te 5s": 10, "Te 5p": 8, "the rest": 2}, "shares_of_the_lowest_empty_state_percent": {"Te 5p": 66, "O 2p": 20, "Ge 4p": 1, "the rest": 13}}, "ground_state": {"method": "r²SCAN", "program": "our DFT code", "energy_above_hull_meV_per_atom": 0, "magnetic_order": "none"}, "run_times": {"this_property": ["Our DFT code, r²SCAN single point with density of states (18 atoms, 80 k-points, 704-point k-mesh for the density of states): 48 s on 16 vCPUs (AMD EPYC)."]}}